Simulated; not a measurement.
{"formula": "Tl3OsCl7", "space_group": "Cm", "property": "electric field gradients and quadrupole couplings", "method": {"name": "r²SCAN+rVV10", "program": "dft", "known_error": "These runs use the DFT code's usual PAW data, as the ground state did."}, "notes": ["The gradients are for atoms at rest. Vzz is the tensor's principal value of largest size. A coupling is the size of eQVzz/h, for the isotope's tabulated quadrupole moment Q (Stone, IAEA, INDC(NDS)-0833, 2021). A site's number counts its element's sites in the structure's order.", "Spin–orbit coupling is left out, which can move the gradients at and beside Tl and Os. In our tests it moved some heavy elements' by next to nothing, and Bi's in Bi₂Se₃ by over half.", "We haven't compared a gradient at Tl1, Tl2 and Os with measurement, so the known error doesn't cover it.", "The gradients are those of the magnetic state, whose order, uneven filling of the orbitals or slight distortion can give a site a gradient or an asymmetry that the structure's symmetry forbids. Where it makes a site's atoms differ, the largest is given. An NQR line leaves out the hyperfine field of that order, which would split it.", "The gradient at Os depends on how its open d shell is filled, which spin–orbit coupling, left out here, can change. In our tests on four salts of Fe with nearly degenerate d orbitals, the splittings were mostly 1.6 to 3 times too large.", "The remaining notes are on the crystal's structure and ground state.", "Without a U, the gap in r²SCAN+rVV10 of a compound with moments on an open d shell can be several times too narrow.", "The magnetic orders were compared without spin–orbit coupling, which is strong on Os, and can change which is lowest.", "r²SCAN+rVV10 can choose the wrong magnetic order, or give one to a crystal that really has none."], "caution": "Some of these results are doubtful; see the notes after them.", "structure": {"cell": {"a": 9.476, "b": 9.767, "c": 7.36, "beta": 112.76}, "sites": [["Tl", "2a", 0, 0, 0], ["Tl", "4b", 0.0223, 0.2545, 0.4435], ["Os", "2a", 0.5132, 0, 0.9332], ["Cl", "2a", 0.372, 0, 0.1359], ["Cl", "2a", 0.6519, 0, 0.7301], ["Cl", "2a", 0.9593, 0, 0.6062], ["Cl", "4b", 0.1769, 0.3288, 0.1234], ["Cl", "4b", 0.3563, 0.1715, 0.739]], "relaxed_in": "r²SCAN+rVV10", "starting_structure": "a calculated one from the Alexandria database"}, "values": {"sites": {"Tl1": {"Vzz_1e21_V_per_m2": -24.9, "asymmetry": 0.55}, "Tl2": {"Vzz_1e21_V_per_m2": -14.3, "asymmetry": 0.4}, "Os": {"Vzz_1e21_V_per_m2": 35.6, "asymmetry": 0.07, "Vzz_axis": "along b", "isotope": "189Os", "quadrupole_coupling_size_MHz": 741, "highest_NQR_line_MHz": 371}, "Cl1": {"Vzz_1e21_V_per_m2": 16.6, "asymmetry": 0.29, "isotope": "35Cl", "quadrupole_coupling_size_MHz": 32.8, "highest_NQR_line_MHz": 16.6}, "Cl2": {"Vzz_1e21_V_per_m2": 15.5, "asymmetry": 0.18, "isotope": "35Cl", "quadrupole_coupling_size_MHz": 30.6, "highest_NQR_line_MHz": 15.4}, "Cl3": {"Vzz_1e21_V_per_m2": -5.79, "asymmetry": 0.8, "isotope": "35Cl", "quadrupole_coupling_size_MHz": 11.4, "highest_NQR_line_MHz": 6.3}, "Cl4": {"Vzz_1e21_V_per_m2": 17.0, "asymmetry": 0.17, "isotope": "35Cl", "quadrupole_coupling_size_MHz": 33.7, "highest_NQR_line_MHz": 16.9}, "Cl5": {"Vzz_1e21_V_per_m2": 17.3, "asymmetry": 0.08, "isotope": "35Cl", "quadrupole_coupling_size_MHz": 34.1, "highest_NQR_line_MHz": 17.1}}}, "ground_state": {"method": "r²SCAN+rVV10", "program": "dft", "energy_above_hull_meV_per_atom": 86, "magnetic_order": "antiferromagnetic"}, "notes_on_the_results": {"notes": ["By Löwdin's projections in the DFT code, Os's d orbitals hold 6.38 electrons, and dxy + dx²−y² − (dxz + dyz)/2 − dz² is +0.59, with z along the axis of Vzz. These counts move charge from anions to cations, so they compare only between sites with like neighbours, and to about 0.03 electron. A positive imbalance makes Vzz more positive, but uneven p orbitals, which aren't counted, often outweigh it.", "Where the asymmetry is near 1, Vzz's sign and axis say little.", "The remaining notes are on the crystal's structure and ground state.", "The crystal's relaxation moved far from the starting structure."]}, "run_times": {"this_property": ["r²SCAN+rVV10 single point with electric field gradients (22 atoms, 192 k-points, spin-polarised): 4.2 min on 16 vCPUs (Intel Xeon).", "r²SCAN+rVV10 single point (22 atoms, 192 k-points, spin-polarised): 5.1 min on 16 vCPUs (Intel Xeon).", "Together these used 2.5 vCPU-hours."]}}